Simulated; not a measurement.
{"formula": "Cu15InAl4", "space_group": "P4/mmm", "property": "Bader charges", "method": {"name": "r²SCAN, with Bader's analysis of the density", "program": "our DFT code", "known_error": "In our tests on over 100 crystals, our DFT code's and VASP's mean charges of an element differed by 0.01 e in the median, and by about 0.3 e at most, in perchlorates, where our DFT code's match a calculation with all the electrons."}, "notes": ["Sites are numbered by element in the order of the structure's list, and are given only where an element's atoms differ by 0.05 e or more.", "A Bader charge is not an oxidation state: in a salt it's usually smaller, and in an alloy it also counts how the atoms share the space.", "Our own script averages the atoms' charges, and gives any maximum of the density on a bond between two like atoms of a non-metal or metalloid to those atoms.", "Electrons between the atoms, as in an electride, count as an atom's unless the density has a maximum there."], "structure": {"cell": {"a": 3.697, "c": 18.19}, "sites": [["Cu", "1a", 0, 0, 0], ["Cu", "2e", 0, 0.5, 0.5], ["Cu", "2g", 0, 0, 0.2072], ["Cu", "2g", 0, 0, 0.4022], ["Cu", "4i", 0, 0.5, 0.1094], ["Cu", "4i", 0, 0.5, 0.3049], ["In", "1c", 0.5, 0.5, 0], ["Al", "2h", 0.5, 0.5, 0.2068], ["Al", "2h", 0.5, 0.5, 0.4026]], "relaxed_in": "r²SCAN", "starting_structure": "a calculated one from the Alexandria database"}, "values": {"mean_charges_e": {"Cu": -0.45, "In": 0.36, "Al": 1.59}, "charges_of_unlike_sites_e": {"Cu1": -0.14, "Cu2": -0.58, "Cu3": -0.44, "Cu4": -0.45, "Cu5": -0.35, "Cu6": -0.56}, "mean_basin_volumes_Å3": {"Cu": 13.6, "In": 15.8, "Al": 7.4}}, "ground_state": {"method": "r²SCAN", "program": "our DFT code", "energy_above_hull_meV_per_atom": 24, "magnetic_order": "none"}, "run_times": {"this_property": ["Our DFT code, r²SCAN single point with Bader charges (20 atoms, 900 k-points): 43 s on 16 vCPUs (Intel Xeon)."]}}